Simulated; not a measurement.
{"title": "On fluorinated α-Al₂O₃(0001), with 10.2 F per nm², SiCl₄ hands one Cl to one Al atom that has 1 already, and leaves with one of the surface's halogen atoms", "sort": "barrier of a ligand exchange", "process": "A model of a step in thermal atomic layer etching. Materials and reagents are varied systematically, so this pair needn't be a known or workable etch.", "equation": "F* + SiCl₄ → Cl* + SiFCl₃", "notation": "A star marks what is bound to the surface. Each gas is the one written molecule, though some would condense or form dimers, as those of Al and Ga do strongly.", "surface": "fluorinated α-Al₂O₃(0001), with 10.2 F per nm². The reacting atom is one of the top Al atoms, chosen for its bonds to F. Before any exchange it has 2 O and 2 F as neighbours, of which 1 F is terminal. Only paths that hand the ligand to that atom were searched. It already carries 1 Cl in place of as many of the surface's F, in the lowest form that a search with the potential and DFT's relaxations found.", "series": [{"series": "On fluorides and fluorinated surfaces, SiCl₄ hands one Cl to a metal atom that has 1 already, and leaves with one of the surface's halogen atoms", "what_changes": "the surface", "here": "fluorinated α-Al₂O₃(0001), with 10.2 F per nm²"}, {"series": "On fluorinated α-Al₂O₃(0001), with 10.2 F per nm², a reagent hands one Cl to one Al atom that has 1 already, and leaves with one of the surface's halogen atoms", "what_changes": "the reagent", "here": "SiCl₄"}, {"series": "On fluorinated α-Al₂O₃(0001), with 10.2 F per nm², SiCl₄ hands one Cl after another to one Al atom", "what_changes": "the number that the atom has already", "here": 1}], "method": {"slab": "The slab was cut from the bulk crystal, with 4 Al–O₃–Al layers, of which the lowest is held. Some of the top layer's O were each exchanged for two F, at places that were sought with the learned potential PET-MAD and ranked in r²SCAN+rVV10. Its back has the same ending, which is held too. For this record DFT relaxed all but the 42 held atoms of the slab's 154 (Al₅₆O₇₀ClF₂₇), in a periodic cell of 12.58 by 12.58 Å at 120° (1.37 nm²) that is 30 Å high.", "dft": "Plane-wave PAW DFT, with a cutoff of 570 eV (around which the plane waves fade out), the Γ point alone, Gaussian smearing of 0.02 eV and a dipole correction. Each gas is one molecule in a box, at the same cutoff. Structures were converged on r²SCAN+rVV10's own forces, to 0.03 eV/Å unless a doubt says otherwise, by our optimiser, in which a learned potential only chooses the next point. Each energy is then a single point with a search for lower electronic states, magnetic ones included. The values in HSE06-D3(BJ), rev-vdW-DF2, RPBE and ωB97M-V are such single points on r²SCAN+rVV10's structures, and not those methods' own minima or saddles. RPBE has no dispersion term, so can put a state that dispersion binds, as it does a large adsorbed molecule, far too high.", "search": "Paths were searched with the potential PET-MAD (PET-MAD-S 1.6, learned from r²SCAN without spin), with D3(BJ) added. From 64 choices of reacting atoms it relaxed 300 poses with the bonds half made, tried to climb from 57 of them to saddles, and drove the bonds from 20 other starts, and found 25 paths, repeats included. The choices were of these sorts: Si goes to a terminal F that isn't bonded to that Al atom; Si goes to a bridging F of the same Al atom; Si goes to a bridging F that isn't bonded to that Al atom. 7 of the lowest paths were then tried in DFT. The record gives one that runs downhill from the gas if there is one, and otherwise the lowest, preferring those without side reactions. Each saddle has a negative curvature in DFT, and was followed down on both sides. A lower path, or another reaction altogether, may exist. Any barrier between the gas and the path's start wasn't searched for in DFT. Where a path's products lie above its saddle, it was ranked mostly by their energy in the potential. The potential also searched for deeper bound states, from about 30 starts in which the ligand had already passed. In r²SCAN+rVV10, none had a rise to the products over 0.1 eV above the path's largest.", "zero_point_terms": "They are harmonic, from the vibrations of 12 atoms at and around the reacting bonds, with all the others held.", "warnings": "The optimiser's points go through the program's interface for dynamics, which can warn of a trajectory's energy whenever the search jumps to an unrelated structure. A real change of electronic state at a given structure shows against its single point, and is then listed as a doubt."}, "known_errors": ["This sort missed our check against the temperatures at which chlorosilanes begin to exchange Cl for F on fluoride powders, which tests only an order. Over 14 cases, the path's highest point over the free reagent in r²SCAN+rVV10 put 16 of 22 like pairs (73%) in the measured order, where the mark was 75% and chance gives 50%. No other reagent or sort of surface was tested. Si(CH₃)₄, which doesn't react, lay above SiCl₄ on 5 of the 5 fluorides that have both values, where the mark was 5 of 6. No single step's measured barrier was found.", "A search with twice the effort and another seed led DFT to a highest saddle or a product over 0.1 eV lower in 8 of 28 repeated cases (by up to 1.19 eV), and to another sort of outcome in 3. On bare oxides alone, it found a lower one in 4 of 7. A finer k-mesh changed 14 cases' energies by 0.003 eV on average (0.4% of their mean size), and by at most 0.01.", "Molecules and crystals passed our check of the changes between like cases, against measured or tabulated enthalpies, which include the vibrations that these energies lack. r²SCAN+rVV10's mean errors, with their shares of the enthalpies' mean size, were 0.17 eV (5%) for 19 sublimations of halides, 0.10 eV (9%) for 13 gaseous dimers and adducts, 0.31 eV (33%) for 9 gas reactions that each exchange two to four F for Cl (half of it from InF₃ alone) and 0.33 eV (35%) for 4 reactions that form gaseous acetylacetonates. In the first two groups its values mostly lie above the enthalpies. On r²SCAN+rVV10's structures the four shares were 4, 8, 50 and 52% in HSE06-D3(BJ); 11, 10, 39 and 46% in rev-vdW-DF2; 43, 42, 41 and 53% in RPBE; 4, 5, 35 and 24% in ωB97M-V.", "Energies are electronic ones, extrapolated to no smearing, with no zero-point, thermal or entropy terms and no spin–orbit coupling. They hold for this slab and coverage, and the slab's size wasn't varied for this case."], "doubts": ["Some of these results are doubtful; see the notes after them."], "reacting_bonds": {"site_and_mechanism": "Si goes to a terminal F that isn't bonded to that Al atom", "bonds_to_form": ["Cl156–Al144", "Si155–F148"], "bonds_to_break": ["Si155–Cl156"]}, "outcome": "One saddle was found on the path. The step's largest rise is from the adsorbed complex to the products apart.", "values": [{"quantity": "barrier", "definition": "The energy of the saddle less that of the adsorbed complex. The path itself starts 0.03 eV above the latter, and no barrier between those two was calculated.", "eV": {"r²SCAN+rVV10": 1.73, "HSE06-D3(BJ)": 1.76, "rev-vdW-DF2": 1.67, "RPBE": 2.1, "ωB97M-V": 1.7}, "agreement": "The slab's 4 methods with dispersion span 0.09 eV, or 5% of r²SCAN+rVV10's value.", "zero_point_term_to_add_eV": {"r²SCAN+rVV10": -0.01}}, {"quantity": "saddle's energy from the gas", "definition": "The energy of the saddle less that of the reactants apart. It's negative where the saddle lies below the gas's level.", "eV": {"r²SCAN+rVV10": 1.34, "HSE06-D3(BJ)": 1.33, "rev-vdW-DF2": 1.42, "RPBE": 2.53, "ωB97M-V": 1.3}, "agreement": "The slab's 4 methods with dispersion agree on the sign, and span 0.12 eV, or 9% of r²SCAN+rVV10's value. RPBE, without dispersion, has the same sign as r²SCAN+rVV10.", "zero_point_term_to_add_eV": {"r²SCAN+rVV10": 0.01}}, {"quantity": "reverse barrier", "definition": "The energy of the saddle less that of the path's end.", "eV": {"r²SCAN+rVV10": 0.98, "HSE06-D3(BJ)": 1.02, "rev-vdW-DF2": 0.86, "RPBE": 1.04, "ωB97M-V": 0.99}, "agreement": "The slab's 4 methods with dispersion span 0.16 eV, or 16% of r²SCAN+rVV10's value.", "zero_point_term_to_add_eV": {"r²SCAN+rVV10": -0.03}}, {"quantity": "largest rise", "definition": "Each method's own largest rise from one state to a later one, between the reactants and the products, among the states that it calculated. In r²SCAN+rVV10 it's from the adsorbed complex to the products apart.", "eV": {"r²SCAN+rVV10": 2.45, "HSE06-D3(BJ)": 2.47, "rev-vdW-DF2": 2.4, "RPBE": 2.53, "ωB97M-V": 2.48}, "agreement": "The slab's 4 methods with dispersion span 0.08 eV, or 3% of r²SCAN+rVV10's value.", "zero_point_term_to_add_eV": {"r²SCAN+rVV10": 0.0}}, {"quantity": "adsorption energy", "definition": "The energy of the adsorbed complex less that of the reactants apart. It's negative where the gas binds, before it reacts. Only places near the reacting sites were searched.", "eV": {"r²SCAN+rVV10": -0.39, "HSE06-D3(BJ)": -0.43, "rev-vdW-DF2": -0.25, "RPBE": 0.43, "ωB97M-V": -0.4}, "agreement": "The slab's 4 methods with dispersion agree on the sign, and span 0.18 eV, or 46% of r²SCAN+rVV10's value. RPBE, without dispersion, has the opposite sign to r²SCAN+rVV10.", "zero_point_term_to_add_eV": {"r²SCAN+rVV10": 0.02}}, {"quantity": "reaction energy", "definition": "The energy of the products apart less that of the reactants apart. It's negative where the step releases energy. The surface after was relaxed from this path's end, and may not be in its lowest form.", "eV": {"r²SCAN+rVV10": 2.06, "HSE06-D3(BJ)": 2.04, "rev-vdW-DF2": 2.16, "RPBE": 2.4, "ωB97M-V": 2.08}, "agreement": "The slab's 4 methods with dispersion agree on the sign, and span 0.12 eV, or 6% of r²SCAN+rVV10's value. RPBE, without dispersion, has the same sign as r²SCAN+rVV10.", "zero_point_term_to_add_eV": {"r²SCAN+rVV10": 0.01}}, {"quantity": "reaction energy before anything leaves", "definition": "The energy of the path's end less that of the reactants apart.", "eV": {"r²SCAN+rVV10": 0.36, "HSE06-D3(BJ)": 0.31, "rev-vdW-DF2": 0.56, "RPBE": 1.49, "ωB97M-V": 0.31}, "agreement": "The slab's 4 methods with dispersion agree on the sign, and span 0.25 eV, or 69% of r²SCAN+rVV10's value. RPBE, without dispersion, has the same sign as r²SCAN+rVV10.", "zero_point_term_to_add_eV": {"r²SCAN+rVV10": 0.03}}, {"quantity": "desorption energy of what leaves", "definition": "The energy of the products apart less that of the path's end. It includes the surface's relaxation afterwards, and no barrier to it was searched for.", "eV": {"r²SCAN+rVV10": 1.71, "HSE06-D3(BJ)": 1.73, "rev-vdW-DF2": 1.6, "RPBE": 0.91, "ωB97M-V": 1.77}, "agreement": "The slab's 4 methods with dispersion agree on the sign, and span 0.17 eV, or 10% of r²SCAN+rVV10's value. RPBE, without dispersion, has the same sign as r²SCAN+rVV10.", "zero_point_term_to_add_eV": {"r²SCAN+rVV10": -0.02}}, {"quantity": "reaction energy once the surface has settled", "definition": "The same equation's energy, with the surface after in the lowest form that a separate search found for the ligand on that atom. It was relaxed by DFT, at a cutoff of 570 eV throughout, and no path to it was calculated. This record's doubts don't cover that form.", "eV": {"r²SCAN+rVV10": 0.75, "rev-vdW-DF2": 0.77, "RPBE": 0.98, "HSE06-D3(BJ)": 0.61, "ωB97M-V": 0.71}, "agreement": "The slab's 4 methods with dispersion agree on the sign, and span 0.16 eV, or 21% of r²SCAN+rVV10's value. RPBE, without dispersion, has the same sign as r²SCAN+rVV10."}], "rate_constants": {"about": "log₁₀ of rates in s⁻¹ over one saddle at one site, by harmonic transition-state theory. Each takes its method's energies, and r²SCAN+rVV10's quantum vibrations of the atoms that the zero-point terms cover, with those under 50 cm⁻¹ raised to that. The spread is that of the methods with dispersion. It isn't the whole error, since tunnelling, other paths, anharmonic motion and the other atoms' entropy are left out. None is given where a barrier is too low for the theory, or from a molecule that the method binds by under 3kT. They haven't been checked against measurements, and aren't rates of growth or etching.", "tables": [{"of": "From the gas over the saddle. It's for a free site and an ideal gas at 1 Torr, and holds while adsorbed molecules mostly desorb again. None is given where they would mostly fill the site. The products lie above this saddle, so the whole step can be far slower.", "rates": [{"celsius": 150, "log10_per_second": {"r²SCAN+rVV10": -16.0, "HSE06-D3(BJ)": -15.9, "rev-vdW-DF2": -17.0, "RPBE": -30.2, "ωB97M-V": -15.6}, "spread_in_decades": 1.4}, {"celsius": 250, "log10_per_second": {"r²SCAN+rVV10": -12.8, "HSE06-D3(BJ)": -12.7, "rev-vdW-DF2": -13.6, "RPBE": -24.3, "ωB97M-V": -12.4}, "spread_in_decades": 1.2}, {"celsius": 350, "log10_per_second": {"r²SCAN+rVV10": -10.6, "HSE06-D3(BJ)": -10.5, "rev-vdW-DF2": -11.2, "RPBE": -20.2, "ωB97M-V": -10.3}, "spread_in_decades": 0.9}]}, {"of": "From the adsorbed complex over the saddle. The molecule can desorb instead, so this doesn't rank gases by how readily they react. The products lie above this saddle, so the whole step can be far slower.", "rates": [{"celsius": 150, "log10_per_second": {"r²SCAN+rVV10": -8.9, "HSE06-D3(BJ)": -9.3, "rev-vdW-DF2": -8.2, "RPBE": null, "ωB97M-V": -8.6}, "spread_in_decades": 1.1}, {"celsius": 250, "log10_per_second": {"r²SCAN+rVV10": -5.0, "HSE06-D3(BJ)": -5.3, "rev-vdW-DF2": -4.5, "RPBE": null, "ωB97M-V": -4.8}, "spread_in_decades": 0.8}, {"celsius": 350, "log10_per_second": {"r²SCAN+rVV10": -2.4, "HSE06-D3(BJ)": -2.6, "rev-vdW-DF2": -1.9, "RPBE": null, "ωB97M-V": -2.2}, "spread_in_decades": 0.7}]}, {"of": "Backwards from the path's end over the saddle. The molecule can desorb instead, so this doesn't rank gases by how readily they react.", "rates": [{"celsius": 150, "log10_per_second": {"r²SCAN+rVV10": 0.6, "HSE06-D3(BJ)": 0.2, "rev-vdW-DF2": 2.0, "RPBE": -0.1, "ωB97M-V": 0.5}, "spread_in_decades": 1.8}, {"celsius": 250, "log10_per_second": {"r²SCAN+rVV10": 2.8, "HSE06-D3(BJ)": 2.5, "rev-vdW-DF2": 3.9, "RPBE": 2.2, "ωB97M-V": 2.7}, "spread_in_decades": 1.4}, {"celsius": 350, "log10_per_second": {"r²SCAN+rVV10": 4.3, "HSE06-D3(BJ)": 4.0, "rev-vdW-DF2": 5.3, "RPBE": 3.8, "ωB97M-V": 4.3}, "spread_in_decades": 1.3}]}]}, "states": {"about": "All of these are r²SCAN+rVV10's, unless a key names another method. An atom's number is its place in the cell, and a bonded neighbour is any atom within about 1.3 times the sum of the covalent radii, which at a saddle can be a mere contact. Energies count from the surface before the step, with any arriving gas far away. An imaginary wavenumber is from DFT's curvature along a direction that the optimiser's model gave, so its size is a lower limit. A slab's gap and edges are those of the whole thin slab at its k-points, surface states and underside included, so they aren't the material's own. Where a molecule has no bound empty level, its LUMO is a state of its box. The dipole is the whole cell's, and is positive where its positive end is on top.", "in_order": [{"state": "the surface before the step", "is": "a minimum", "bonded_neighbours_Å": {"Al144": "O130 1.75, O125 1.76, F137 1.88, Cl154 2.06", "F148": "Al141 1.63"}, "bader_charges_e": {"Al144": 2.56, "F148": -0.87}, "gap_eV": {"r²SCAN+rVV10": 5.87, "HSE06-D3(BJ)": 6.72}, "band_edges_from_the_vacuum_eV": {"r²SCAN+rVV10": {"highest_filled": -9.48, "lowest_empty": -3.62}, "HSE06-D3(BJ)": {"highest_filled": -10.16, "lowest_empty": -3.44}}, "dipole_e_Å": 0.07}, {"state": "the arriving gas", "is": "a molecule of SiCl₄", "lengths_Å": {"Si155–Cl156": 2.02}, "bonded_neighbours_Å": {"Si155": "Cl159 2.02, Cl156 2.02, Cl157 2.02, Cl158 2.02", "Cl156": "Si155 2.02"}, "bader_charges_e": {"Si155": 3.03, "Cl156": -0.76}, "homo_lumo_gap_eV": {"r²SCAN+rVV10": 7.08, "HSE06-D3(BJ)": 7.89}}, {"state": "the adsorbed complex", "is": "a minimum off the path, the lowest that was found with the gas whole, which may lie at another site", "energy_eV": -0.39, "lengths_Å": {"Si155–Cl156": 2.03, "Cl158–F151": 2.86, "Cl156–F153": 2.87}, "bonded_neighbours_Å": {"F151": "Al146 1.63", "F153": "Al147 1.63", "Si155": "Cl157 2.01, Cl159 2.02, Cl158 2.02, Cl156 2.03", "Cl156": "Si155 2.03", "Cl158": "Si155 2.02"}, "bader_charges_e": {"F151": -0.87, "F153": -0.87, "Si155": 3.03, "Cl156": -0.76, "Cl158": -0.75, "sum over the atoms from the gas": 0.03}, "gap_eV": {"r²SCAN+rVV10": 5.26, "HSE06-D3(BJ)": 6.09}, "dipole_e_Å": 0.28}, {"state": "the path's start", "is": "a minimum", "energy_eV": -0.36, "lengths_Å": {"Cl156–Al144": 4.86, "Si155–F148": 2.96, "Si155–Cl156": 2.01}, "other_bonds_since_the_reactants": "Al141–Cl158 formed"}, {"state": "the saddle", "is": "a saddle", "energy_eV": 1.34, "lengths_Å": {"Cl156–Al144": 2.34, "Si155–F148": 1.92, "Si155–Cl156": 2.63}, "angles_deg": {"Si155–Cl156–Al144": 126, "Cl156–Si155–F148": 75}, "imaginary_wavenumber_per_cm": 129, "bonded_neighbours_Å": {"Al144": "O125 1.78, O130 1.82, Cl154 2.12, Cl156 2.34", "F148": "Al141 1.73, Si155 1.92", "Si155": "F148 1.92, Cl159 2.00, Cl157 2.01, Cl158 2.04, Cl156 2.63", "Cl156": "Al144 2.34, Si155 2.63"}, "bader_charges_e": {"Al144": 2.54, "F148": -0.91, "Si155": 2.97, "Cl156": -0.74}, "gap_eV": {"r²SCAN+rVV10": 3.81, "HSE06-D3(BJ)": 4.7}, "dipole_e_Å": 0.77, "other_bonds_since_the_reactants": "F137–Al144 parted"}, {"state": "the path's end", "is": "a minimum", "energy_eV": 0.36, "lengths_Å": {"Cl156–Al144": 2.14, "Si155–F148": 1.72, "Si155–Cl156": 4.51}, "bonded_neighbours_Å": {"Al144": "O125 1.81, O130 1.81, Cl156 2.14, Cl154 2.16", "F148": "Si155 1.72, Al141 1.78", "Si155": "F148 1.72, Cl158 1.98, Cl157 1.98, Cl159 1.98", "Cl156": "Al144 2.14"}, "bader_charges_e": {"Al144": 2.54, "F148": -0.91, "Si155": 3.1, "Cl156": -0.83}, "gap_eV": {"r²SCAN+rVV10": 4.85, "HSE06-D3(BJ)": 5.69}, "dipole_e_Å": 1.15, "other_bonds_since_the_reactants": "F137–Al144 parted"}, {"state": "the surface after the step", "is": "a minimum", "lengths_Å": {"Cl156–Al144": 2.08}, "bonded_neighbours_Å": {"Al144": "O130 1.79, O125 1.79, Cl156 2.08, Cl154 2.31", "Cl156": "Al144 2.08"}, "bader_charges_e": {"Al144": 2.53, "Cl156": -0.81}, "gap_eV": {"r²SCAN+rVV10": 5.39, "HSE06-D3(BJ)": 6.24}, "band_edges_from_the_vacuum_eV": {"r²SCAN+rVV10": {"highest_filled": -9.05, "lowest_empty": -3.67}, "HSE06-D3(BJ)": {"highest_filled": -9.73, "lowest_empty": -3.49}}, "dipole_e_Å": -0.01, "other_bonds_since_the_reactants": "O86–Al141, O94–Al141, O101–Al141 and Al146–Cl154 formed, and F137–Al144 parted"}, {"state": "the leaving gas", "is": "a molecule of SiCl₃F", "lengths_Å": {"Si155–F148": 1.57}, "bonded_neighbours_Å": {"F148": "Si155 1.57", "Si155": "F148 1.57, Cl157 2.01, Cl159 2.01, Cl158 2.01"}, "bader_charges_e": {"F148": -0.86, "Si155": 3.14}, "homo_lumo_gap_eV": {"r²SCAN+rVV10": 7.46, "HSE06-D3(BJ)": 8.19}}]}, "structures": {"about": "Positions in Å of the reacting groups and the atoms that hold them, with the vacuum along +z. The minima and saddles are r²SCAN+rVV10's. The slab is periodic in its plane, so two bonded atoms may be printed a cell apart.", "the path's start": "O125 6.86 0.43 14.74; O130 4.07 -0.04 14.75; F137 5.04 2.56 14.82; Al141 8.98 3.97 15.62; Al144 5.36 0.86 15.53; F148 9.02 4.96 16.94; Cl154 5.30 1.06 17.59; Si155 8.28 3.19 19.20; Cl156 6.65 4.27 18.74; Cl157 7.81 1.71 20.48; Cl158 8.97 2.18 17.50; Cl159 9.77 4.31 19.93", "the saddle": "O125 6.88 0.38 14.76; O130 4.13 0.02 14.78; F137 5.05 2.66 14.66; Al141 8.89 3.96 15.42; Al144 5.49 0.56 15.85; F148 8.46 3.86 17.09; Cl154 5.32 -0.86 17.41; Si155 8.29 2.66 18.58; Cl156 6.05 2.37 17.22; Cl157 7.84 0.84 19.31; Cl158 10.32 2.55 18.46; Cl159 7.56 4.11 19.75", "the path's end": "O125 6.85 0.35 14.79; O130 4.10 -0.04 14.80; F137 5.07 2.70 14.62; Al141 8.94 4.00 15.33; Al144 5.44 0.41 15.93; F148 8.89 4.29 17.09; Cl154 5.55 -1.26 17.29; Si155 9.27 3.91 18.72; Cl156 5.42 2.06 17.30; Cl157 9.40 1.94 18.67; Cl158 10.99 4.87 18.98; Cl159 7.72 4.65 19.70"}, "notes_on_the_results": {"doubts": ["By the surface after the step, O86–Al141, O94–Al141 and O101–Al141 formed too. The equation doesn't show that, and the energies include it.", "DFT also converged a saddle 0.23 eV lower, on a proposed path that it didn't follow. That may belong to only a part of the step or lead to a poorer product, or the barrier may be that much lower.", "This path leaves the surface 1.31 eV above its lowest form, so its reaction energy, and any rise to its products, overstate what the exchange has to cost."]}, "run_times": ["search for low forms with the learned potential PET-MAD and D3(BJ), 2 runs (154 atoms): 1,279 to 2,393 s each on 16 vCPUs (AMD EPYC).", "r²SCAN+rVV10 relaxation, with the learned potential PET-MAD choosing the steps, 14 runs (154 to 159 atoms): 108 to 587 s each on 16 vCPUs (AMD EPYC, Intel Xeon).", "r²SCAN+rVV10 single point, with a search for lower electronic states, 16 runs (154 to 159 atoms): 56 to 183 s each on 16 vCPUs (AMD EPYC, Intel Xeon, Intel Xeon 6975P-C).", "search for a molecule's low forms with the learned potential OrbMol-v2, 2 runs (5 atoms): 13 to 18 s each on 8 vCPUs (AMD EPYC).", "search for the step's paths with the learned potential PET-MAD and D3(BJ) (159 atoms): 15,414 s on 16 vCPUs (AMD EPYC).", "r²SCAN+rVV10 relaxation of a molecule in the DFT code, with the learned potential PET-MAD choosing the steps, 3 runs (5 atoms): 16 to 28 s each on 8 vCPUs (AMD EPYC, AMD EPYC 9755).", "r²SCAN+rVV10 single point of a molecule in the DFT code, with a search for lower electronic states, 5 runs (5 atoms): 22 to 35 s each on 8 vCPUs (AMD EPYC, AMD EPYC 9755).", "r²SCAN+rVV10 search for saddles and their ends in the DFT code, with the learned potential PET-MAD choosing the steps (159 atoms): 4,311 s on 16 vCPUs (Intel Xeon).", "rev-vdW-DF2 single point of a molecule in the DFT code, with a search for lower electronic states, 4 runs (5 atoms): 15 to 26 s each on 8 vCPUs (AMD EPYC).", "RPBE single point of a molecule in the DFT code, with a search for lower electronic states, 4 runs (5 atoms): 8 to 12 s each on 8 vCPUs (AMD EPYC).", "HSE06-D3(BJ) single point of a molecule in the DFT code, with a search for lower electronic states, 4 runs (5 atoms): 16 to 29 s each on 8 vCPUs (AMD EPYC).", "ωB97M-V single point of a molecule in the DFT code, with a search for lower electronic states, 4 runs (5 atoms): 55 to 99 s each on 8 vCPUs (AMD EPYC).", "rev-vdW-DF2 single point, with a search for lower electronic states, 4 runs (154 atoms): 49 to 75 s each on 16 vCPUs (AMD EPYC, Intel Xeon).", "RPBE single point, with a search for lower electronic states, 4 runs (154 atoms): 32 to 48 s each on 16 vCPUs (AMD EPYC).", "HSE06-D3(BJ) single point, with a search for lower electronic states (154 atoms): 18 s on one H100.", "ωB97M-V single point, with a search for lower electronic states (154 atoms): 28 s on one H100.", "rev-vdW-DF2 single points on 4 structures in the DFT code, with a search for lower electronic states (159 atoms): 273 s on 16 vCPUs (Intel Xeon).", "RPBE single points on 4 structures in the DFT code, with a search for lower electronic states (159 atoms): 129 s on 16 vCPUs (AMD EPYC).", "HSE06-D3(BJ) single points on 4 structures in the DFT code, with a search for lower electronic states (159 atoms): 69 s on one H100.", "ωB97M-V single points on 4 structures in the DFT code, with a search for lower electronic states (159 atoms): 127 s on one H100.", "r²SCAN+rVV10 force constants by finite differences in the DFT code, 5 runs (154 to 159 atoms): 673 to 1,531 s each on 16 vCPUs (AMD EPYC 9755, Intel Xeon).", "r²SCAN+rVV10 force constants by finite differences in the DFT code, 2 runs (5 atoms): 74 to 100 s each on 8 vCPUs (AMD EPYC).", "search for bound states with the learned potential PET-MAD and D3(BJ) (159 atoms): 332 s on 16 vCPUs (Intel Xeon).", "HSE06-D3(BJ) single point, with a search for lower electronic states, 3 runs (154 atoms): 13 to 18 s each on one H200.", "ωB97M-V single point, with a search for lower electronic states, 3 runs (154 atoms): 26 to 33 s each on one H200.", "r²SCAN+rVV10 relaxation of a molecule in the DFT code, with the learned potential OrbMol-v2 choosing the steps, 2 runs (5 atoms): 16 to 17 s each on 16 vCPUs (AMD EPYC)."]}